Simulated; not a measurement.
{"material": "amorphous Al₇₂Ta₂₈ oxide", "nominal_atomic_percent": {"Al": 25.9, "O": 64.03, "Ta": 10.07}, "how_its_cells_were_made": "The learned potential PET-MAD-S 1.6 cooled 6 melts of about 100 atoms (starting temperature 3800 to 4300 K) at 83 to 95 K/ps, with its pressure corrected to DFT's, to 45% of their starting temperature, and then to 300 K in a few ps. VASP, in r²SCAN+rVV10 without spin, then relaxed each glass's atoms and volume at 0 K. Springs kept the hot anions from pairing. So fast a quench leaves more disorder than a real glass has, and the composition may really crystallise or unmix.", "cell": "Number 3 of 6. One cell's values scatter about the glass's.", "atoms_in_the_cell": {"Al": 26, "O": 64, "Ta": 10}, "structure": {"method": "A learned potential's quench, last relaxed in r²SCAN+rVV10 by our DFT code.", "cubic_cell_side_angstrom": 10.661, "positions_angstrom": {"Al": [[1.73, 6.0, 7.3], [8.05, 9.29, 3.31], [0.49, 9.59, 8.87], [9.25, 1.34, 2.03], [1.85, 4.04, 3.38], [3.36, 9.67, 4.04], [0.04, 10.43, 4.38], [9.77, 1.62, 9.59], [5.96, 8.04, 4.78], [4.49, 0.74, 1.43], [0.58, 3.84, 9.01], [4.52, 5.57, 7.54], [1.65, 1.03, 2.33], [9.83, 9.59, 0.73], [3.77, 1.94, 4.38], [2.19, 1.4, 9.95], [5.97, 0.02, 5.3], [2.16, 4.58, 0.29], [3.31, 7.8, 9.4], [4.72, 4.94, 4.5], [0.36, 7.14, 9.8], [7.94, 7.12, 0.98], [8.64, 4.56, 10.19], [2.84, 6.8, 4.67], [10.64, 5.88, 1.64], [7.58, 9.32, 7.22]], "O": [[5.01, 1.52, 2.96], [9.8, 5.97, 3.13], [4.19, 0.28, 5.0], [4.1, 8.15, 4.68], [0.8, 3.9, 4.75], [9.26, 6.0, 0.44], [8.59, 8.66, 1.67], [1.43, 6.91, 5.79], [7.03, 3.85, 6.89], [3.13, 5.27, 3.68], [1.71, 8.46, 9.4], [7.76, 2.24, 2.13], [8.83, 5.19, 8.57], [3.66, 9.8, 2.29], [4.43, 3.87, 8.04], [3.5, 7.74, 0.48], [0.15, 2.34, 8.13], [0.8, 9.85, 1.43], [1.26, 4.66, 1.82], [5.44, 4.19, 2.64], [9.22, 0.57, 0.41], [8.47, 7.82, 7.17], [6.96, 4.41, 10.53], [0.11, 9.36, 7.21], [0.29, 6.83, 7.99], [0.17, 1.9, 2.29], [3.16, 6.41, 8.33], [3.36, 1.19, 8.66], [4.92, 3.22, 4.94], [6.06, 6.18, 4.73], [9.86, 3.32, 10.24], [6.71, 7.55, 10.53], [9.96, 8.68, 9.88], [5.66, 10.39, 0.61], [0.78, 7.28, 0.96], [2.75, 0.97, 0.89], [9.26, 2.85, 6.09], [9.22, 10.66, 3.29], [4.55, 8.86, 8.85], [2.12, 7.75, 3.27], [7.23, 6.19, 2.23], [4.96, 2.33, 0.49], [7.3, 9.81, 8.86], [3.8, 5.7, 5.95], [9.01, 5.92, 5.75], [1.27, 4.34, 7.41], [8.23, 0.1, 6.47], [1.89, 3.11, 10.05], [0.67, 0.5, 9.6], [0.34, 1.02, 5.55], [5.77, 1.28, 6.98], [8.28, 1.8, 8.63], [0.98, 5.42, 9.92], [1.74, 10.5, 3.76], [7.82, 7.84, 4.32], [7.61, 4.1, 4.15], [2.77, 2.28, 6.03], [2.57, 2.43, 3.19], [6.37, 9.68, 3.79], [6.09, 6.3, 7.74], [6.14, 9.13, 6.23], [6.99, 1.47, 4.85], [10.28, 8.77, 4.75], [3.83, 5.0, 0.29]], "Ta": [[7.8, 1.94, 6.86], [6.0, 9.16, 9.95], [0.5, 2.73, 6.19], [2.23, 8.53, 1.62], [7.72, 5.55, 7.17], [10.24, 7.78, 6.34], [4.14, 2.2, 7.34], [6.56, 2.66, 3.48], [5.36, 4.06, 0.76], [8.09, 5.92, 3.88]]}}, "density": {"method": "The volume that VASP's r²SCAN+rVV10 gave after the learned potential's quench.", "known_error": "It was 4% from the measured density (root mean square) in 45 oxide glasses and dense films.", "g_per_cm3": 4.84}, "thermal_conductivity": {"method": "Calculated by the harmonic theory of Allen and Feldman, in r²SCAN+rVV10 without spin, by our plane-wave PAW DFT code. That relaxed the cell's atoms again at its volume, to 0.003 eV/Å, and found its force constants by perturbation theory, at 500 eV and Γ. They were interpolated to 4×4×4 wavevectors, with the long-ranged forces of the Born charges. A mode's diffusivity sums its couplings to the others by the heat flux, and we gave that sum's delta function a Gaussian's standard deviation of 1.4 meV, which is four spacings of the lower half of the modes. The modes have Bose–Einstein statistics, and the structure is frozen at every temperature. Anharmonicity, the long free paths of sound waves, any electrons' heat and a film's interfaces are left out.", "known_error": "It usually reads low, and it failed its check on films. For about 55 bulk oxide glasses at room temperature, it gave a median 0.8 of the measured value, and 0.65 to 1.1 for eight in ten. About a quarter of those were measured as diffusivities, which we multiplied by our own heat capacities. For 19 oxide and nitride films the median was 0.8 too, but that range was 0.5 to 1.6, and it predicted the changes between one laboratory's films no better than assuming none. In–Zn and In–Ga–Zn oxides read 0.45 to 0.75, and no oxide of Hf or Zr could be checked. Other temperatures are nearly unchecked, and the cold values can be much lower still, as Si₃N₄'s was at 100 K.", "at_300_k_w_per_m_k": 0.874, "along_x_y_and_z_at_300_k_w_per_m_k": [0.851, 0.975, 0.798], "by_temperature_w_per_m_k": {"100 K": 0.379, "150 K": 0.559, "200 K": 0.696, "250 K": 0.798, "300 K": 0.874, "400 K": 0.976, "500 K": 1.04, "600 K": 1.07}}, "dielectric_response": {"method": "Perturbation theory in r²SCAN+rVV10 by our DFT code, on a shifted 2×2×2 mesh, with the ions' part from the harmonic modes at Γ. One soft mode can dominate that part in a cell.", "known_error": "These weren't themselves checked against measurements. In 356 oxide cells both constants were a median 2% above those of a method in VASP, whose static constant erred by about 25% against measured oxides. That one was 1.6 to 1.8 times too high for five of nine films with much La or Zr, and only 0.4 to 0.6 of the four highest measured constants, those of Nb₂O₅, SrTa₂O₆, LaLuO₃ and a bismuth borate.", "electronic_dielectric_constant": 3.17, "static_dielectric_constant": 12.5, "mean_born_charges_e": {"Al": 2.94, "O": -1.97, "Ta": 5.0}}, "run_times": ["r²SCAN+rVV10 relaxation, perturbation theory with a field and Allen–Feldman sums in our DFT code (100 atoms): 316 s on 16 vCPUs (AMD EPYC)."]}